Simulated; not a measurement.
{"formula": "LaAgIn3", "space_group": "I4mm", "property": "relaxed structure and formation energy", "method": {"name": "r²SCAN", "program": "dft", "known_error": "On alloys and other crystals with few anions or none in our tests, it missed measured formation enthalpies by 0.05 eV per atom and volumes by 1.5% on average. Its competing phases and elements may have used any of our builds. Put on one zero, their energies agreed within 0.13 meV per atom in nine of ten, but about one magnetic run in fifty ended in another state."}, "notes": ["A learned potential took the relaxation's first steps, and DFT finished it. No distortion of lower symmetry was looked for, except any that an order of spins or orbitals brings, so the crystal may be unstable against one.", "The hull is built from a list of measured and predicted phases of these elements, in the same method. Most of those were relaxed by a learned potential and then loosely by DFT, which in a few left the potential's cell as it was.", "In our tests the cohesive energies of 22 transition metals missed by 0.4 eV per atom on average, and a compound carries its elements' errors in proportion.", "The states at the Fermi level are averaged over about 0.1 eV.", "A label such as In1 counts that element's sites, in the structure's order.", "The formation energy is relative to double hcp La, fcc Ag and tetragonal In.", "Our list of phases has no other structure of this formula, so none was compared."], "structure": {"cell": {"a": 4.587, "c": 12.163}, "sites": [["La", "2a", 0, 0, 0], ["Ag", "2a", 0, 0, 0.379], ["In", "2a", 0, 0, 0.596], ["In", "4b", 0, 0.5, 0.2508]], "relaxed_in": "r²SCAN", "before_relaxation": {"source": "a calculated one from the Alexandria database", "space_group": "I4mm", "cell": {"a": 4.615, "c": 12.258}, "sites": [["La", "2a", 0, 0, 0], ["Ag", "2a", 0, 0, 0.382], ["In", "2a", 0, 0, 0.5983], ["In", "4b", 0, 0.5, 0.2528]]}}, "values": {"formation_energy_eV_per_atom": -0.475, "energy_above_hull_meV_per_atom": 3, "cohesive_energy_eV_per_atom": 3.27, "band_gap_eV": 0.0, "states_at_fermi_level_per_eV_per_atom": 0.25, "unenhanced_sommerfeld_coefficient_mJ_per_K2_per_mol_of_atoms": 0.6, "density_g_per_cm3": 7.67, "volume_Å3_per_atom": 25.6, "magnetic_order": "none", "dimensions_of_bonding": 3, "is_polar": true, "nearest_neighbours_Å": {"Ag–In": 2.64, "La–In": 3.45}, "neighbours": {"La": "12 In (4 at 3.45, 4 at 3.80 and 4 at 3.82 Å) and 4 Ag at 3.56 Å", "Ag": "5 In (1 at 2.64 and 4 at 2.77 Å) and 4 La at 3.56 Å", "In1": "1 Ag at 2.64 Å, 4 In at 2.97 Å and 4 La at 3.45 Å", "In2": "2 Ag at 2.77 Å, 6 In (2 at 2.97 and 4 at 3.24 Å) and 4 La (2 at 3.80 and 2 at 3.82 Å) [distorted cuboctahedron]"}, "lowest_mixture_of_other_formulas": [{"formula": "La4AgIn12", "space_group": "Im-3m", "share_of_atoms": 0.85, "formation_energy_eV_per_atom": -0.562, "structure_is_from": "Alexandria"}, {"formula": "Ag", "share_of_atoms": 0.15}], "energy_above_that_mixture_meV_per_atom": 3}, "notes_on_the_results": {"notes": ["No lower state came from starting with parallel or opposed spins."]}, "run_times": {"relaxation_and_ground_state": ["The learned potential PET-MAD, first guess at the structure, which DFT may not use (5 atoms): 18 s on 4 vCPUs (AMD EPYC).", "r²SCAN single point, 10 runs: from 6 s (5 atoms, 243 k-points, light settings) to 34 s (10 atoms, 128 k-points, spin-polarised, light settings) on 4 vCPUs (AMD EPYC), summing to 2.2 min.", "r²SCAN single point (10 atoms, 144 k-points, spin-polarised, light settings): 17 s on 16 vCPUs (AMD EPYC).", "r²SCAN relaxation (5 atoms, 288 k-points, 6 steps): 15 s on 4 vCPUs (AMD EPYC).", "r²SCAN single point with band energies (5 atoms, 400 k-points, bands at 153 k-points): 25 s on 4 vCPUs (AMD EPYC).", "Together these used 17 vCPU-minutes."]}}